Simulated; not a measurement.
{"formula": "Ag2CdSiS4", "space_group": "Pmn2_1", "property": "Pockels effect", "method": {"name": "r²SCAN perturbation theory for χ⁽²⁾, the Raman tensors, the Born charges and the vibrations at Γ, in a clamped cell at 0 K and at low optical frequency", "program": "The DFT code, with our own scripts for combining those by Veithen, Gonze and Ghosez's formula", "known_error": "In our tests on ten bulk crystals with gaps over 1.5 eV in r²SCAN, a main entry was typically 16% from the measured one and 0.6 to 1.3 times it, but three or four times off against films of AlN and GaN, and other entries were rougher."}, "notes": ["r is in Voigt's notation, with x, y and z along a, b and c. Symmetry gives the entries that aren't listed, and all change sign in the inverted crystal.", "Each largest value is over all polarisations of the light and directions of the field. The field's sense, which isn't given, is the one that makes r positive, and its parts' signs follow that.", "A field E changes the refractive index n by −n³rE/2.", "The remaining notes are on the crystal's structure and ground state.", "r²SCAN puts Cu's and Ag's filled d levels too high, so such a compound's gap is typically 0.6 to 1.1 eV too narrow, and can close."], "values": {"largest_r_pm_per_V": 3.25, "largest_n3r_pm_per_V": 47.6, "largest_n3r_over_the_permittivity_along_the_field_pm_per_V": 5.31, "of_the_largest_r": {"light_polarised": "along c", "field": "along c", "electrons_part_pm_per_V": 1.8, "ions_part_pm_per_V": 1.45, "clamped_permittivity_along_the_field": 8.97, "vibrations_that_give_most": [{"frequency_cm-1": 159, "part_pm_per_V": 0.66, "kinetic_energy": "52% on S, 18% on Ag, 17% on Si and 12% on Cd"}, {"frequency_cm-1": 225, "part_pm_per_V": 0.35, "kinetic_energy": "90% on S"}, {"frequency_cm-1": 285, "part_pm_per_V": 0.22, "kinetic_energy": "82% on S and 12% on Si"}]}, "r_pm_per_V": {"r33": -3.25, "r23": 1.62, "r51": 1.49, "r42": 1.32, "r13": 1.23}, "electrons_parts_pm_per_V": {"r33": -1.8, "r23": 0.58, "r51": 0.39, "r42": 0.55, "r13": 0.41}, "ions_parts_pm_per_V": {"r33": -1.45, "r23": 1.04, "r51": 1.1, "r42": 0.76, "r13": 0.82}, "refractive_indices_for_light_polarised": {"along a": 2.361, "along b": 2.401, "along c": 2.446}}, "structure": {"cell": {"a": 7.648, "b": 7.045, "c": 6.606}, "sites": [["Ag", "4b", 0.2397, 0.173, 0], ["Cd", "2a", 0, 0.3633, 0.4814], ["Si", "2a", 0, 0.6766, 0.9834], ["S", "2a", 0, 0.3945, 0.8679], ["S", "2a", 0, 0.6815, 0.3057], ["S", "4b", 0.2263, 0.8279, 0.88]], "relaxed_in": "r²SCAN", "starting_structure": "a calculated one from the Materials Cloud three-dimensional crystals database, as copied in the data set Massive Atomic Diversity"}, "ground_state": {"method": "r²SCAN", "program": "dft", "energy_above_hull_meV_per_atom": 0, "magnetic_order": "none"}, "notes_on_the_results": {"notes": ["The electrons' response keeps r²SCAN's own gap, which is about 1.5 eV on its k-mesh, though a mesh can miss the band edges. The cell is clamped, as above its acoustic resonances, so the part that a piezoelectric strain adds is left out.", "The product n³r is largest for about the same light and field as r.", "The ratio of n³r to the clamped permittivity along the field is largest for about the same light and field as r."]}, "run_times": {"this_property": ["r²SCAN DFPT Raman tensors and χ⁽²⁾ with their ground state (16 atoms, 48 k-points, 8×8×8 k-mesh for the field's response in a reduced basis): 22 min on 16 vCPUs (AMD EPYC).", "r²SCAN DFPT Γ-point phonons, permittivity and Born charges with their ground state (16 atoms, 48 k-points, 384-point k-mesh for the field's response in a reduced basis): 7.0 min on 16 vCPUs (AMD EPYC).", "Together these used 7.8 vCPU-hours."]}}